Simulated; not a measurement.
{"formula": "Cu2HgGeS4", "space_group": "I-42m", "property": "point defect", "of": {"defect": "N on S's site"}, "method": {"name": "DD-RSH-CAM supercell at one k-point, with the atoms held where r²SCAN left them after a search in PBEsol, and corrected for its size", "program": "VASP 6.6.1, with our DFT code for the band gap and the permittivities, our DFT code for the step to the valence-band top, and pydefect 0.10.1 for the correction", "known_error": "Four deep acceptors' levels were 0.4 to 1.2 eV deeper than measured. Any check of this hybrid's levels against measurement, here or in the notes, used r²SCAN's step from the supercell's highest filled level to the valence-band top. None was repeated with the hybrid's own step, which is used here. That step is calculated in our DFT code, and is taken to be the same in VASP."}, "notes": ["Those differ slightly, which adds to the error of any difference between the runs, and can by itself fail a check.", "Only the nearest neighbours are listed, so longer bonds may be left out.", "The remaining notes are on the crystal's structure and ground state.", "The ground state's two gaps alone don't show whether spin–orbit coupling has inverted the bands.", "r²SCAN puts Cu's and Ag's filled d levels too high, so such a compound's gap is typically 0.6 to 1.1 eV too narrow, and can close."], "caution": "Some of these results are doubtful; see the notes after them.", "structure": {"cell": {"a": 5.507, "c": 10.492}, "sites": [["Cu", "4d", 0, 0.5, 0.25], ["Hg", "2a", 0, 0, 0], ["Ge", "2b", 0, 0, 0.5], ["S", "8i", 0.2251, 0.2251, 0.365]], "relaxed_in": "r²SCAN", "starting_structure": "a measured one from the Crystallography Open Database"}, "values": {"host_band_gap_eV": 1.44, "stable_charges": [0, -1], "transition_levels": [{"charges": "0/-1", "above_valence_band_eV": 0.93, "below_conduction_band_eV": 0.51}]}, "ground_state": {"method": "r²SCAN", "program": "our DFT code", "energy_above_hull_meV_per_atom": 0, "magnetic_order": "none"}, "notes_on_the_results": {"notes": ["Charges from +1 to −1 were calculated, in a supercell of 48 atoms whose images lie 10.2 Å apart. There, at one mean-value k-point, away from Γ, VASP relaxed six defect structures with PBEsol, and then, with r²SCAN, the best at each charge that the defect held. A relaxation stops, often at its first step in the second functional, once it is predicted to gain under 4 meV more in the first or 8 meV in the second, and that gain is counted. One that runs out of steps may have up to 50 meV left. The size correction (after Kumagai and Oba) uses a static permittivity of 12.3 to 15.0 by axis, from our DFT code's perturbation theory with r²SCAN. That functional gives this crystal a direct gap of only 0.31 eV, so the permittivity is a rough one, from a coarse k-mesh that avoids the points of high symmetry.", "VASP then ran DD-RSH-CAM on two of the defect's structures and on the perfect cell, with the atoms held. Those are the states that were stable in r²SCAN or might become so, and the hybrid hasn't tested any other charge. The valence-band top is the perfect cell's highest level, moved by DD-RSH-CAM's own step from its k-point to the true top, and the gap of 1.4 eV is DD-RSH-CAM's by our DFT code. These values leave out spin–orbit coupling, which narrows the ground state's gap by 0.03 eV. The step from the perfect cell's highest filled level to the valence-band top is 0.21 eV, by two DD-RSH-CAM runs in our DFT code on r²SCAN's structures: the perfect supercell at its one k-point, and the crystal's own cell on a k-mesh. Having only one k-point shifts that level, usually downwards through the exact exchange, and counting the step from it cancels that error. DD-RSH-CAM's share of exact exchange falls from 100% at short range to 10% at long range, which is the inverse of the crystal's electronic permittivity, and is half way between at 0.4 Å. In our tests DD-RSH-CAM gives Cu₂O its measured gap, but makes those of CuCl, CuBr and CuI 0.5 to 0.8 eV too wide.", "As the Fermi level rises through the gap, the defect's charge goes from 0 to −1. (0/−1) lies 0.93 eV above the valence-band top and 0.51 eV below the conduction-band bottom. No positive state was found to be stable in the gap.", "Counting from the valence-band top, the study from r²SCAN's energies, in HSE06's gap of 1.1 eV, has (0/−1) at 0.06 eV. That puts (0/−1) 1.02 eV below HSE06's conduction-band bottom.", "At a charge of −1, it has 1 Ge at 1.84 Å, 2 Cu at 1.98 Å and 1 Hg at 2.22 Å, where S had 1 Ge at 2.25 Å, 2 Cu at 2.30 Å and 1 Hg at 2.57 Å. At a charge of 0, with one unpaired electron and 88% of the atoms' spin on one Cu, it has 1 Ge at 1.84 Å, 2 Cu at 1.97 Å and 1 Hg at 2.23 Å, where S had 1 Ge at 2.25 Å, 2 Cu at 2.30 Å and 1 Hg at 2.57 Å.", "At a charge of 0, DD-RSH-CAM leaves a force of 1.3 eV/Å, net of any in the perfect cell, on an atom, so that state might gain up to some tenths of an eV by relaxing."]}, "run_times": {"this_property": ["Our DFT code, r²SCAN DFPT permittivity and Born charges with their ground state (8 atoms, 245 k-points, 10×10×10 k-mesh for the density and further k-points of its own for the field's response): 38 s on 16 vCPUs (AMD EPYC).", "Our DFT code, RPA@r²SCAN dielectric matrix at one q-point with its ground state (8 atoms, 4 k-points, 664 empty bands, 150 eV screening cutoff): 10 s on 16 vCPUs (AMD EPYC).", "Our DFT code, DD-RSH-CAM single point (8 atoms, 5×5×5 k-mesh): 39 s on 16 vCPUs (AMD EPYC).", "Our DFT code, DD-RSH-CAM's screened stand-in single point with band energies (8 atoms, 5×5×5 k-mesh, bands at 2 k-points): 69 s on 16 vCPUs (AMD EPYC).", "Our DFT code, HSE06 single point with band energies (8 atoms, 5×5×5 k-mesh, bands at 2 k-points): 45 s on 16 vCPUs (AMD EPYC).", "Our DFT code, r²SCAN single point with band energies (8 atoms, 147 k-points, bands at 4 k-points): 6 s on 4 vCPUs (AMD EPYC).", "Our DFT code, r²SCAN DFPT permittivity and Born charges with their ground state (8 atoms, 75 k-points): 5.3 min on 4 vCPUs (AMD EPYC).", "Our DFT code, r²SCAN DFPT Γ-point phonons with their ground state (8 atoms, 75 k-points): 6.4 min on 16 vCPUs (AMD EPYC).", "pydefect, finite-size charge corrections, 6 runs: 2 to 3 s each on 4 vCPUs (Intel Xeon), summing to 14 s.", "Our DFT code, DD-RSH-CAM single point of the perfect supercell for the step to the valence-band top (48 atoms, 1 k-point): 15 s on 16 vCPUs (Intel Xeon).", "Our DFT code, DD-RSH-CAM single point with band edges for the step to the valence-band top (8 atoms, 125 k-points): 13 s on 16 vCPUs (Intel Xeon).", "Its runs, timed or not, include those on the perfect crystal, and the semilocal search for the defect's structures."]}}